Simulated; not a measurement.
{"formula": "Cs2NaEuCl6", "space_group": "Fm-3m", "property": "magnetic ground state among collinear orders", "method": {"name": "r²SCAN+rVV10", "program": "dft", "known_error": "On compounds whose moments are Eu's in our tests, it told rightly whether a magnet has a net moment or is an antiferromagnet in 40 of 65, gave a net moment to 25 of the 51 antiferromagnets, and gave moments to all 6 that have no magnetic order. Its competing phases and elements may have used any of our builds. Put on one zero, their energies agreed within 0.13 meV per atom in nine of ten, but about one magnetic run in fifty ended in another state."}, "notes": ["The moments are spins alone, and a site's is that within a sphere whose radius is about 0.4 of its atom's shortest bond.", "r²SCAN puts Eu's filled 4f levels too high, which narrows the gap of a compound of divalent Eu or closes it, and its volume can be 5% too small. It also binds trivalent Eu too weakly, by about 0.6 eV for each Eu atom beyond its usual error, in our test against measurement.", "Beside the open 4f shell of trivalent Ce, Eu or Yb, the gap in r²SCAN+rVV10 usually opens at the 4f levels, and was 4 to 8 times too narrow in our tests on five oxides."], "caution": "Some of these results are doubtful; see the notes after them.", "structure": {"cell": {"a": 10.723}, "sites": [["Cs", "8c", 0.25, 0.25, 0.25], ["Na", "4a", 0, 0, 0], ["Eu", "4b", 0.5, 0.5, 0.5], ["Cl", "24e", 0.2514, 0, 0]], "relaxed_in": "r²SCAN+rVV10", "starting_structure": "a calculated one from the Alexandria database"}, "values": {"magnetic_order": "ferromagnetic", "kind_of_order_is_decided_in_this_method": false, "net_moment_μB_per_formula_unit": 6.0, "magnetisation_T": 0.23, "site_moments_μB": {"Eu": 6.11, "Cl": -0.03}, "list_of_orders_from_another_structure_or_filling": [{"order": "spins opposed in 1/3 of the Eu–Eu pairs at 7.55 Å", "energy_meV_per_magnetic_atom": 0.0}, {"order": "parallel spins", "energy_meV_per_magnetic_atom": 0}, {"order": "spins opposed in all of the Eu–Eu pairs at 7.55 Å", "energy_meV_per_magnetic_atom": 0.2}]}, "ground_state": {"method": "r²SCAN+rVV10", "program": "dft", "energy_above_hull_meV_per_atom": 0}, "notes_on_the_results": {"notes": ["By their coarse meshes of k-points, the list's energies can be several meV off.", "The runs in the list of orders had another structure, spin state or filling of the orbitals than the ground state, so their energies don't measure the coupling of its spins.", "Its Eu has a moment of about 6 μB, which marks it as trivalent, or nearly so. The real trivalent ion has no moment in its ground state, since its orbital moment, which is left out here, cancels its spin. r²SCAN+rVV10 also puts its one empty majority-spin 4f level at or just above the Fermi level, which closes any real gap or makes it far too narrow.", "The magnetic order is undecided, since the lowest states are too close to rank with confidence. One of them has opposed spins and no net moment, and the values are for another. The spins lie 7.5 Å or more apart and hardly couple, so they would be paramagnetic at all but the lowest temperatures.", "This is the lowest state found from ten collinear starts. The list's distances and energies, per Eu, are from rougher runs with fewer k-points, on one structure close to the final one. With the two compared states relaxed and with the full k-points, the best other state lies within 0.1 meV per Eu of it. In the rougher runs, an opposed order at +0.2 meV per Eu has a gap in r²SCAN+rVV10 that is 0.14 eV wider than parallel spins'.", "Parallel spins gain 240 meV per Eu on leaving the crystal's symmetry, under which the electrons share a degenerate level's orbitals equally. That comes from filling some of those orbitals rather than others, together with the distortion, and mostly from the filling if the atoms hardly move.", "Spin–orbit coupling, which the search of orders leaves out, splits an f shell's levels by itself, so the real crystal may gain nothing by distorting.", "A distortion to a lower symmetry strains the crystal by up to 0.9% and shifts atoms by up to 0.01 Å, which is averaged out in the structure that is given."]}}